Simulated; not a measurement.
{"step": "BH* → B* + H*", "covered_by": "O*, 9 in the cell, or 8.0 a nm²", "face": "Mo(110)", "about": "Part of a network of reactions for the thermal atomic layer deposition of Mo on itself. The slab was cut from the crystal at rev-vdW-DF2's lattice (a = 3.149 Å), and is 6.7 Å thick, with its lowest 50% of atoms held. In rev-vdW-DF2's tests of this slab with Cl, CO and an adatom, a finer k-mesh than the energies' moved an energy of adsorption by up to 0.03 eV (1.5%), a wider cell (where the site was the same) by 0.02 eV (0.8%), and more held layers by 0.02 eV (0.9%), where the percentages are of those energies' mean size. ", "method": "Plane-wave PAW DFT in our DFT code. rev-vdW-DF2 made the structures and vibrations, from starts that learned potentials proposed, and r²SCAN+rVV10, optB88-vdW and RPBE are single points on those structures. optB88-vdW is close kin to rev-vdW-DF2, so their agreement shows little. RPBE has no dispersion, so it binds large fragments too weakly, to the slab and to each other. A star marks what is adsorbed. Energies are electronic, with no zero-point energy unless they say so. PET-MAD ran with D3 dispersion. The slab is Mo64, with its lowest 32 atoms held, in a cell of 1.12 nm² by 22.5 Å, with a dipole correction. Its k-mesh is 2×2 shifted for structures and 3×3 for energies, which are extrapolated from a Gaussian smearing of 0.2 eV. Each energy had a search for lower electronic states. rev-vdW-DF2's also tested for a magnet, and the other methods have spin only where it found one. In a bond or a structure the slab's atoms are marked (s) and the layer's (l), and z is from the slab's highest atom under the layer alone. Atoms count as bonded within 1.22 times the sum of their covalent radii plus 0.1 Å, and hollows of different stacking aren't told apart. Wavenumbers are with the slab held still, so by the reduced mass the stretch of a bond to one of its atoms is too low, by up to about half where that atom is much the lighter. The layer is held still too, so the stretch of a heavy atom's bond to one of its light atoms can be several times too low. The layer's copies are spectators, and whatever the equation names is added to them. Every structure has that same count, which stay whole on the slab but are arranged anew, and its energy is taken against the layer alone, as its own search arranged it, which needn't be the lowest way. What is added can squeeze the spectators into the rest of a small cell, which can cost more than on a wide face at this coverage. Only a metal atom that is added, bare or in a complex, may bond to spectators, and not if one of its ligands is their like. Any other bond to one counts as another species, and so as another step. Whether such a layer would form, or last at a process's temperature, isn't tested here. Each reactant and product is at its lowest found, in a cell of its own with the whole layer.", "the_layer_alone_in_rev-vdW-DF2": {"copies_by_their_bonds": {"O to 3 Mo": 9}}, "search": "The learned potential PET-MAD began 18 scans and 40 guesses with the bonds half made, tried tops in 64 further arrangements of the spectators, and refined the lowest. DFT tried 2 of its lowest paths, and a lower one may exist. Moves between sites, of the spectators too, are taken to be faster than the step.", "known_errors": ["Against 15 barriers of small molecules on Ru, Rh, Ir and NiAl, derived from measurements (three are those of functionals that match molecular beams, one of them RPBE), the mean absolute error was 0.41 eV (46% of the mean size) in rev-vdW-DF2, 0.50 (55%) in r²SCAN+rVV10, 0.35 (39%) in optB88-vdW and 0.16 (18%) in RPBE. On average rev-vdW-DF2 put the 7 from the gas 0.56 eV (77%) too low, the 5 splittings on the surface 0.29 eV (31%) too low and the 3 recombinations 0.28 eV (22%) too high. In rev-vdW-DF2, 29 differences between them of over 0.2 eV (0.87 on average) were 58% off, and 86% had the right sign. So rev-vdW-DF2 missed our pass mark (0.2 eV and 25%, with differences under 50% off and 85% right in sign). RPBE met it. Trends between faces are barely tested. No measured case had a halogen, a precursor or a large ligand, or was on Mo or a silicide.", "That check is of clean faces. Among spectators only two values were checked, water's binding among O on Ru and CO's barrier to burning among O on Rh (with 0.44 of a layer, against the measured 0.5), and the mean absolute error was 0.18 eV (20% of the mean size) in rev-vdW-DF2, 0.33 (37%) in r²SCAN+rVV10, 0.18 (21%) in optB88-vdW and 0.27 (30%) in RPBE. These are too few for a pass.", "A lower arrangement may exist. A fragment that is no step's reactant has seldom had such a start.", "Of 161 random states and tops on covered faces, a search twice as long from another seed found one lower by over 0.1 eV for 29 (18%), by 1.12 eV at most, and only a higher one for 25. It found one for 1 of the 2 that had none.", "In 14 random cases with no spin in the narrower cells, VASP's r²SCAN+rVV10 gave the saddles' heights over their two ends within 0.008 eV of this program's on average (1.0% of their mean size), and 0.04 eV at worst."], "outcome": "The top is a saddle that was converged on DFT's forces, with a negative curvature along its mode. DFT relaxations from its two sides gave the structures before and after it. Those could stop at 0.05 eV/Å, so either may be a shelf and no true minimum.", "top_above_the_reactants_eV": {"covered": {"rev-vdW-DF2": 0.5, "r²SCAN+rVV10": 0.46, "optB88-vdW": 0.65, "RPBE": 0.63, "range": "0.19 eV, 34% of their mean size (0.19 eV without RPBE)"}, "clean": {"rev-vdW-DF2": 0.42, "r²SCAN+rVV10": 0.39, "optB88-vdW": 0.47, "RPBE": 0.44}}, "top_above_the_products_eV": {"covered": {"rev-vdW-DF2": 0.44, "r²SCAN+rVV10": 0.49, "optB88-vdW": 0.45, "RPBE": 0.41, "range": "0.08 eV, 18% of their mean size (0.05 eV without RPBE)"}, "clean": {"rev-vdW-DF2": 0.43, "r²SCAN+rVV10": 0.47, "optB88-vdW": 0.46, "RPBE": 0.43}}, "reaction_energy_eV": {"covered": {"rev-vdW-DF2": 0.06, "r²SCAN+rVV10": -0.03, "optB88-vdW": 0.2, "RPBE": 0.22, "range": "0.25 eV, 196% of their mean size (0.23 eV without RPBE)", "signs": "too near zero to tell"}, "clean": {"rev-vdW-DF2": -0.02, "r²SCAN+rVV10": -0.08, "optB88-vdW": 0.0, "RPBE": 0.01}}, "rise_of_the_top_from_the_clean_face_eV": {"rev-vdW-DF2": 0.52, "r²SCAN+rVV10": 0.62, "optB88-vdW": 0.64, "RPBE": 0.72, "range": "0.20 eV, 32% of their mean size (0.12 eV without RPBE)", "signs": "agree"}, "rates": {"about": "By transition-state theory, at kT/h over the highest in free energy of the top and the two sides, with no tunnelling, diffusion or count of equivalent paths. Where two fragments meet, a constant is per site, and is to be multiplied by both coverages. The adsorbate's atoms vibrate harmonically on a rigid slab, with imaginary modes and those under 50 cm⁻¹ raised to that, which understates the entropy of what is loosely bound. They leave out the layer's own vibrations and the entropy of its arrangements.", "°C": [200, 300, 400], "forward": {"rev-vdW-DF2_zero_point_change_to_the_top_eV": -0.05, "rev-vdW-DF2_prefactor_over_the_top_at_300_°C_per_s": "5.1e+12", "log10_rate_constant_per_s": {"rev-vdW-DF2": [7.9, 8.8, 9.4], "r²SCAN+rVV10": [8.4, 9.1, 9.7], "optB88-vdW": [6.3, 7.5, 8.2], "RPBE": [6.5, 7.6, 8.4], "range": [2.1, 1.6, 1.5], "range_without_RPBE": [2.1, 1.6, 1.5]}}, "backward": {"rev-vdW-DF2_zero_point_change_to_the_top_eV": -0.04, "rev-vdW-DF2_prefactor_over_the_top_at_300_°C_per_s": "9.4e+12", "log10_rate_constant_per_s": {"rev-vdW-DF2": [8.7, 9.5, 10.0], "r²SCAN+rVV10": [8.1, 9.0, 9.6], "optB88-vdW": [8.5, 9.3, 9.9], "RPBE": [9.0, 9.7, 10.2], "range": [0.9, 0.7, 0.6], "range_without_RPBE": [0.6, 0.5, 0.4]}}}, "in_rev-vdW-DF2": {"apart": {"BH*": "B to 4 Mo", "B*": "B to 5 Mo", "H*": "H to 3 Mo"}, "along_the_path": {"before": {"eV_against_the_top_on_the_structures_mesh": -0.13, "parting_B1–H2_Å": 1.32, "bonded": "B to 5 Mo; H to 2 Mo"}, "top": {"eV_against_the_top_on_the_structures_mesh": 0.0, "parting_B1–H2_Å": 1.73, "bonded": "B to 5 Mo; H to 2 Mo"}, "after": {"eV_against_the_top_on_the_structures_mesh": -0.35, "parting_B1–H2_Å": 2.56, "bonded": "B to 5 Mo; H to 3 Mo"}}, "at_the_top": {"bonds_to_the_slab_Å": {"B1–Mo(s)": [2.04, 2.06, 2.17, 2.21, 2.55], "H2–Mo(s)": [1.92, 1.93]}, "bader_charge_e": -1.0, "bader_charges_e": {"B1": -0.72, "H2": -0.28}, "work_function_eV": {"the_layer_alone": 5.43, "with_it": 5.69}, "wavenumbers_cm-1": "660i 259 584 804 1035 1163", "to_the_nearest_spectators_Å": ["B1–O(l) 3.30", "B1–O(l) 3.32", "B1–O(l) 3.49"], "structure_Å": "B1 0.00 0.00 0.27; H2 -1.47 -0.19 1.16; Mo(s) 0.03 -0.06 -2.28; Mo(s) -1.21 -1.63 -0.08; Mo(s) -1.81 1.20 -0.13; Mo(s) 1.72 -1.24 -0.16; Mo(s) 1.25 1.57 -0.11; O(l) 1.43 -2.89 0.95; O(l) -1.48 2.89 0.97; O(l) 1.31 3.11 1.13"}}, "run_times": ["a search for a fragment's layers with the learned potential PET-MAD (89 atoms): 1,288 s on 16 vCPUs (AMD EPYC).", "anneals by molecular dynamics, and relaxations with a learned potential, and not DFT (73 atoms): 126 s on one shared H100.", "relaxations with a learned potential, and not DFT (73 atoms): 1 s on one shared H100.", "rev-vdW-DF2 relaxation of a slab in our DFT code, 5 runs (73 atoms): 36 to 82 s each on 16 vCPUs (AMD EPYC, Intel Xeon).", "rev-vdW-DF2 single point on a slab in our DFT code, with a search for lower electronic states, 3 runs (73 to 75 atoms): 18 to 710 s each on 16 vCPUs (AMD EPYC, Intel Xeon).", "a search for a fragment's poses with the learned potential PET-MAD (66 atoms): 68 s on 16 vCPUs (AMD EPYC).", "a search for a step's saddles with the learned potential PET-MAD, 2 runs (66 to 75 atoms): 159 to 415 s each on 16 vCPUs (AMD EPYC).", "a search for a fragment's poses among spectators with the learned potential PET-MAD (75 atoms): 173 s on 16 vCPUs (AMD EPYC).", "rev-vdW-DF2 search for a saddle and its ends in our DFT code, with the learned potential PET-MAD choosing the steps (75 atoms): 528 s on 16 vCPUs (AMD EPYC).", "r²SCAN+rVV10 single point on a slab in our DFT code, with a search for lower electronic states, 2 runs (73 to 75 atoms): 95 to 143 s each on 16 vCPUs (AMD EPYC).", "optB88-vdW single point on a slab in our DFT code, with a search for lower electronic states, 2 runs (73 to 75 atoms): 36 to 73 s each on 16 vCPUs (AMD EPYC, Intel Xeon).", "RPBE single point on a slab in our DFT code, with a search for lower electronic states, 2 runs (73 to 75 atoms): 32 to 52 s each on 16 vCPUs (AMD EPYC).", "rev-vdW-DF2 force constants of an adsorbate by finite differences in our DFT code (75 atoms): 243 s on 16 vCPUs (AMD EPYC)."]}